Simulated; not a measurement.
{"formula": "Ga3Sn4", "space_group": "C2/m", "property": "optical response and colour of a metal", "method": {"name": "r²SCAN", "program": "dft", "known_error": "In our tests on 21 metals, its reflectance near 633 nm missed the measured one by 4 percentage points in the median, but by 19 to 28 in copper, TiN and AuAl₂, and in an earlier test by 38 in VN."}, "notes": ["The spectrum is that of independent particles, without local fields or spin–orbit coupling. The free electrons' damping isn't calculated, but taken as 0.1 eV. The transitions between bands are smeared by 0.1 eV, and their lifetimes, which would smooth peaks and dips, are left out.", "A reflectance is a flat surface's at normal incidence, and the colour is that of its mirror reflection in daylight. They and ε are means over polarisations. The film is free-standing and has that mean ε, and the sunlight is AM1.5G. The sphere is far smaller than the wavelength, and a value for a range is a mean over photon energy.", "The lowest plasmon is taken as the first energy at which ε₁ rises through zero with an ε₂ under 2, or under 5 if that zero is sharp. The strongest peak of energy loss can lie far higher. Over 8 eV ε₁ often grazes zero, so the plasmon can be many eV wide, and another zero could have counted. Its energy hasn't been tested against measurement.", "The remaining notes are on the crystal's structure and ground state.", "r²SCAN puts grey tin, the reference for Sn, about 0.1 eV per atom too far below white tin, the metal (against the real difference in Mehl et al., arXiv:2010.07168). So a metal's formation energy can be about 0.1 eV too high for each Sn atom, as our fit to measured intermetallics also finds, with a wide scatter. That changes its energy above the hull only where elemental Sn is a competing phase."], "structure": {"cell": {"a": 7.113, "b": 4.105, "c": 11.816, "beta": 101.84}, "sites": [["Ga", "2a", 0, 0, 0], ["Ga", "4i", 0.1495, 0, 0.4481], ["Sn", "4i", 0.2878, 0, 0.8628], ["Sn", "4i", 0.436, 0, 0.307]], "relaxed_in": "r²SCAN", "starting_structure": "a calculated one from the Alexandria database"}, "values": {"unscreened_plasma_energy_of_free_electrons_eV": 9.45, "least_unscreened_plasma_energy_over_polarisations_eV": 9.39, "polarisation_of_plasmon_and_onset": "none, as they are those of the mean ε", "lowest_plasmon_eV": 13.7, "interband_onset_eV": null, "reflectance_percent": {"450 nm": 92, "550 nm": 91, "633 nm": 91, "650 nm": 91}, "permittivity_at_633_nm": {"ε1": -45, "ε2": 16}, "interband_ε2": {"0.5 eV": 91, "0.75 eV": 46, "1 eV": 62, "1.25 eV": 65, "1.5 eV": 37, "2 eV": 14, "3 eV": 3.3, "5 eV": 3.5}, "plasmonic_quality_−ε1/ε2_at_633_nm": 2.8, "colour_CIELAB": {"L*": 97, "a*": 0, "b*": 0, "C*": 0}, "sunlight_absorbed_by_an_opaque_piece_percent": 10, "daylight_through_a_10_nm_film_percent": 13, "width_of_hyperbolic_range_eV": 0.0, "absorption_of_a_small_sphere_in_water_um2_per_um3": {"400 to 700 nm": 3.0, "700 to 1350 nm": 0.97}, "mean_interband_ε2_from_800_to_2500_nm": 57}, "ground_state": {"method": "r²SCAN", "program": "dft", "energy_above_hull_meV_per_atom": 147, "magnetic_order": "none"}, "notes_on_the_results": {"notes": ["The free electrons' plasma energy is 9.45 eV (9.5 along a, 9.5 along b and 9.4 perpendicular to the ab plane). With the transitions between bands, the lowest plasmon lies at 13.70 eV, where the mean ε₁ rises through zero and ε₂, with the free electrons' part, is 0.19.", "Up to 8 eV, the mean ε₂ of the transitions between bands has local peaks of 69 at 1.1 eV and 4.5 at 5.2 eV. It is already over 1 at 0.3 eV, the lowest energy that is looked at, so no onset is given. A clear window, in which it stays under 1 just above the plasmon, is looked for only where the plasmon lies under 5 eV.", "Between 0.5 and 5 eV, a small sphere of it in water absorbs with its most prominent peak at 4.80 eV, where its cross-section for each volume is 165 μm² per μm³ and ε is −4.3 + 2.8i. The sphere's plasmon needs ε₁ near −3.5 and a small ε₂.", "The remaining notes are on the crystal's structure and ground state.", "The crystal's structure is within 0.1 Å of space group R-3m."]}, "run_times": {"this_property": ["r²SCAN single point with independent-particle optics (7 atoms, 363 k-points, 98 bands, k·p interpolation between the k-points): 6.0 min on 4 vCPUs (Intel Xeon)."]}}